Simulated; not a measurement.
{"formula": "PbVO3Cl", "space_group": "Pnma", "property": "band gap", "method": {"name": "HSE06, without phonons or spin–orbit coupling, but for the values that name the coupling", "program": "dft", "known_error": "In our tests on 25 oxides of early transition metals to which it gave 2 to 4 eV, HSE06 missed the measured gap, mostly an edge of absorption, by 0.4 eV on average, and was usually too wide."}, "notes": ["The change that spin–orbit coupling makes to the gap is from HSE06 made self-consistent with it.", "In our tests on five halides of Tl or Pb, HSE06's gap with the coupling was 0.4 to 1.0 eV narrower than the measured one.", "Coordinates of k are in the reciprocal axes of the conventional cell."], "values": {"band_gap_eV": 3.18, "gap_type": "indirect", "valence_top_at": "Γ", "conduction_bottom_at": "zone-boundary point k = (0.5, 0, 0.5)", "least_direct_gap_eV": 3.3, "least_direct_gap_at": "Γ", "band_gap_with_spin_orbit_eV": 3.14, "least_direct_gap_with_spin_orbit_eV": 3.28}, "measured": ["Measured: band gap 2.25 eV (powder, diffuse reflectance)."], "structure": {"cell": {"a": 10.026, "b": 5.247, "c": 7.093}, "sites": [["Pb", "4c", 0.1743, 0.25, 0.1051], ["V", "4c", 0.0287, 0.25, 0.5684], ["O", "4c", 0.1405, 0.25, 0.7313], ["O", "8d", 0.0894, 0.0061, 0.3875], ["Cl", "4c", 0.3951, 0.25, 0.4461]], "relaxed_in": "r²SCAN+rVV10", "starting_structure": "a calculated one from the Materials Project"}, "ground_state": {"method": "r²SCAN+rVV10", "program": "dft", "energy_above_hull_meV_per_atom": 0, "band_gap_eV": 2.29, "band_gap_with_spin_orbit_eV": 2.26, "magnetic_order": "none"}, "run_times": {"this_property": ["HSE06 single point with band energies, 2 runs (24 atoms): 21 s (18 k-points, bands at 3 k-points) and 26 s (32 k-points, bands at 1 k-point) on 16 vCPUs (AMD EPYC).", "HSE06+SOC single point with band energies (24 atoms, 18 k-points, bands at 3 k-points): 87 s on 32 vCPUs (AMD EPYC).", "Together these used 59 vCPU-minutes."]}}